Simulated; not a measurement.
{"formula": "Rb2NaTlCl6", "space_group": "P2_1/c", "property": "relaxed structure and formation energy", "method": {"name": "r²SCAN+rVV10", "program": "dft"}, "notes": ["A learned potential took the relaxation's first steps, and DFT finished it. No distortion of lower symmetry was looked for, except any that an order of spins or orbitals brings, so the crystal may be unstable against one.", "The values with spin–orbit coupling rest on a further run, with no atom moved. All the others leave it out.", "The hull is built from a list of measured and predicted phases of these elements, in the same method. Most of those were relaxed by a learned potential and then loosely by DFT, which in a few left the potential's cell as it was.", "Without spin–orbit coupling, which lowers free atoms of Tl, Pb, Bi and Po, the cohesive energy is too high.", "A label such as Cl1 counts that element's sites, in the structure's order.", "The formation energy is relative to bcc Rb, bcc Na, hcp Tl and Cl₂ molecules.", "The gap of a halide in r²SCAN+rVV10 is typically 25 to 35% too narrow, by our tests."], "caution": "Some of these results are doubtful; see the notes after them.", "values": {"formation_energy_eV_per_atom": -1.783, "energy_above_hull_meV_per_atom": 0, "cohesive_energy_eV_per_atom": 3.08, "band_gap_eV": 2.67, "gap_is_direct": false, "least_direct_gap_eV": 2.71, "density_g_per_cm3": 3.58, "volume_Å3_per_atom": 28.32, "magnetic_order": "none", "formation_energy_with_spin_orbit_eV_per_atom": -1.774, "band_gap_with_spin_orbit_eV": 2.68, "least_direct_gap_with_spin_orbit_eV": 2.71, "dimensions_of_bonding": 3, "is_polar": false, "nearest_neighbours_Å": {"Tl–Cl": 2.59, "Na–Cl": 2.73, "Rb–Cl": 3.27}, "neighbours": {"Rb": "9 Cl (8 at 3.27 to 3.57 and 1 at 4.01 Å) [1 more Cl at 4.18 Å]", "Na": "6 Cl (4 at 2.73 and 2 at 2.74 Å) [NaCl₆ octahedron]", "Tl": "6 Cl (2 at 2.59 and 4 at 2.60 Å) [TlCl₆ octahedron]", "Cl1": "1 Tl at 2.60 Å, 1 Na at 2.74 Å and 3 Rb (1 at 3.27, 1 at 3.53 and 1 at 3.56 Å)", "Cl2": "1 Tl at 2.60 Å, 1 Na at 2.73 Å and 3 Rb (1 at 3.30, 1 at 3.51 and 1 at 3.57 Å)", "Cl3": "1 Tl at 2.59 Å, 1 Na at 2.73 Å and 3 Rb (1 at 3.31, 1 at 3.34 and 1 at 4.01 Å)"}, "lowest_mixture_of_other_formulas": [{"formula": "Rb3Tl2Cl9", "space_group": "R-3c", "share_of_atoms": 0.467, "formation_energy_eV_per_atom": -1.59, "structure_is_by_analogy": true}, {"formula": "Rb3TlCl6", "space_group": "P2_1/c", "share_of_atoms": 0.333, "formation_energy_eV_per_atom": -1.826, "structure_is_from": "the Materials Project"}, {"formula": "NaCl", "space_group": "Fm-3m", "share_of_atoms": 0.2, "formation_energy_eV_per_atom": -2.147, "structure_is_from": "the Materials Project"}], "energy_above_that_mixture_meV_per_atom": -3}, "structure": {"cell": {"a": 7.272, "b": 7.435, "c": 12.741, "beta": 124.69}, "sites": [["Rb", "4e", 0.2355, 0.0547, 0.7504], ["Na", "2a", 0, 0, 0], ["Tl", "2d", 0.5, 0, 0.5], ["Cl", "4e", 0.1764, 0.198, 0.4662], ["Cl", "4e", 0.2733, 0.7111, 0.4698], ["Cl", "4e", 0.3195, 0.0022, 0.2565]], "relaxed_in": "r²SCAN+rVV10", "before_relaxation": {"source": "a calculated one from the Alexandria database", "space_group": "P2_1/c", "cell": {"a": 7.494, "b": 7.651, "c": 13.048, "beta": 125.03}, "sites": [["Rb", "4e", 0.2364, 0.0527, 0.75], ["Na", "2a", 0, 0, 0], ["Tl", "2d", 0.5, 0, 0.5], ["Cl", "4e", 0.1813, 0.1994, 0.4634], ["Cl", "4e", 0.2671, 0.7182, 0.465], ["Cl", "4e", 0.3283, 0.0104, 0.2584]]}}, "notes_on_the_results": {"notes": ["Through its 6 Cl, Na shares corners with 6 Tl. Through its 6 Cl, Tl shares corners with 6 Na. That count leaves out Rb.", "Learned potentials relaxed some other structures of this formula and put them higher, and DFT didn't calculate them, so one may still be lower. The nearest is in space group Fm-3m, and is estimated to lie about 15 meV per atom higher.", "The relaxed crystal is itself among the listed phases, one from Alexandria.", "No moments survive from a start with parallel spins.", "The band gap is indirect, from the zone-boundary point k = (0.5, 0.5, −0.5) to Γ. The least direct gap lies at Γ. Here k is in the reciprocal axes of the conventional cell."], "on_the_method": {"known_error": "On compounds with a large volume per atom in our tests, it missed measured formation enthalpies by 0.06 eV per atom and volumes by 1.7% on average. Its competing phases and elements may have used any of our builds. Put on one zero, their energies agreed within 0.13 meV per atom in nine of ten, but about one magnetic run in fifty ended in another state."}}, "run_times": {"relaxation_and_ground_state": ["The learned potential PET-MAD, first guess at the structure, which DFT may not use (20 atoms): 17 s on 4 vCPUs (AMD EPYC).", "r²SCAN+rVV10 single point, 2 runs (20 atoms): 6 s (18 k-points, spin-polarised) and 9 s (72 k-points) on 16 vCPUs (AMD EPYC).", "r²SCAN+rVV10 single point (20 atoms, 12 k-points): 17 s on 4 vCPUs (Intel Xeon).", "r²SCAN+rVV10 relaxation (20 atoms, 18 k-points, 5 steps): 13 s on 16 vCPUs (Intel Xeon).", "r²SCAN+rVV10 single point with band energies, 2 runs (20 atoms, 24 k-points): 10 s (bands at 10 k-points) and 16 s (bands at 54 k-points) on 16 vCPUs (Intel Xeon).", "r²SCAN+rVV10+SOC single point with band energies (20 atoms, 12 k-points, bands at 12 k-points): 13 s on 16 vCPUs (AMD EPYC).", "Together these used 20 vCPU-minutes."]}}